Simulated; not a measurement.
{"formula": "CsAt", "space_group": "Pm-3m", "property": "refractive index and optical absorption", "method": {"name": "r²SCAN with spin–orbit coupling, by independent particles, with the shift that would give HSE06's gap without the coupling, and without excitons, local fields or phonons", "program": "dft", "known_error": "In our tests it missed 15 measured gaps of compounds of Tl, Pb or Bi by 0.4 eV on average, mostly too low, and eight refractive indices were 4% too high."}, "notes": ["Each transition is smeared by 0.1 eV, which limits how well an onset is placed.", "The onsets rest on HSE06's gap, which is too narrow in such halides, and leave out excitons, which lower a real edge and so take back part of that error. In our tests on five, that gap lay from 1.5 eV under the measured edge of absorption to 0.3 above it.", "The remaining notes are on the crystal's structure and ground state.", "Nearly all the compounds of At from which the hull is built are copies of like elements' compounds, so a missing competing phase is likelier than usual.", "Spin–orbit coupling, left out unless a result names it, is strong in At. In our r²SCAN tests it raised four astatides' formation energies by 0.2 eV per At atom, lowered KAtF₄'s by as much, and narrowed the astatides' gaps by up to 0.9 eV.", "The gap in r²SCAN+rVV10 is typically 20 to 30% too narrow, by our tests.", "With spin–orbit coupling a gap in r²SCAN+rVV10 is usually too narrow, so it needn't be nearer the real one than the gap without."], "structure": {"cell": {"a": 4.64}, "sites": [["Cs", "1a", 0, 0, 0], ["At", "1b", 0.5, 0.5, 0.5]], "relaxed_in": "r²SCAN+rVV10", "starting_structure": "a guess, made by putting other elements into another crystal's structure, with its cell estimated from like compounds, by learned potentials and a fit to DFT's volumes"}, "values": {"refractive_index_at_long_wavelengths": 1.96, "electronic_permittivity": 3.85, "refractive_index_at_589_nm": 2.05, "abbe_number": 14, "onset_of_direct_absorption_at_1_per_μm_eV": 3.19, "onset_above_band_gap_eV": 0.04, "onset_of_direct_absorption_at_10_per_μm_eV": 3.98, "direct_absorption_at_589_nm_per_μm": 0, "efficiency_of_an_ideal_solar_cell_0.5_μm_thick_by_direct_absorption_percent": 2.8}, "ground_state": {"method": "r²SCAN+rVV10", "program": "dft", "energy_above_hull_meV_per_atom": 0, "magnetic_order": "none"}, "notes_on_the_results": {"notes": ["Every transition is moved up by 0.21 eV, which without the coupling would make the least direct gap 3.99 eV, as in HSE06. The coupling narrows r²SCAN's least direct gap by 0.84 eV, to 2.94 eV, which the shift makes 3.16 eV. It narrows r²SCAN's band gap by 0.71 eV, and the same change turns the 3.86 eV in HSE06 into 3.15 eV.", "Up to 10 eV, the mean ε₂, smoothed by 0.1 eV, has peaks of 5.9 at 5.2 eV, 4.5 at 6.3 eV, 5.0 at 7.0 eV and 2.3 at 9.4 eV.", "Sunlight (AM1.5G) offers 1.2 mA/cm² above the band gap of 3.15 eV, of which a film 500 nm thick on a mirror, with no reflection at its front, absorbs 1.1. With only the radiative loss of a perfect absorber with that gap, a film's efficiency would be 2.8%.", "Without the coupling, by the same functional and shift, absorption would reach 1 per μm at 4.01 eV, which is 0.15 eV above its band gap of 3.86 eV; the index at 589 nm would be 1.99; the Abbe number would be 19.5; a film's efficiency would be 0.0%."]}, "run_times": {"this_property": ["r²SCAN single point, 2 runs (2 atoms): 3 s (5×5×5 k-mesh) and 4 s (500 k-points) on 4 vCPUs (Intel Xeon).", "r²SCAN single point with band energies, 2 runs (2 atoms, 5×5×5 k-mesh): 2 s (bands at 36 k-points) and 3 s (bands at 6 k-points) on 4 vCPUs (Intel Xeon).", "HSE06 single point with band energies (2 atoms, 54 k-points, bands at 2 k-points): 7 s on 16 vCPUs (Intel Xeon).", "r²SCAN+SOC single point with band energies (2 atoms, 5×5×5 k-mesh, with a search for the band edges over many further k-points): 25 s on 4 vCPUs (Intel Xeon).", "r²SCAN+SOC single point with independent-particle optics (2 atoms, 256 k-points, 55,296-point k-mesh for the optics, 34 empty bands): 10 min on 16 vCPUs (Intel Xeon).", "r²SCAN single point with independent-particle optics (2 atoms, 256 k-points, 55,296-point k-mesh for the optics, 17 empty bands): 35 s on 16 vCPUs (Intel Xeon).", "r²SCAN single point with independent-particle optics (2 atoms, 256 k-points, 17 empty bands, k·p interpolation between the k-points): 20 s on 4 vCPUs (Intel Xeon).", "Together these used 3.0 vCPU-hours."]}}